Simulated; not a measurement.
{"formula": "Y2Au3Zn4Al", "space_group": "P-4m2", "property": "orbital make-up of the electronic states", "method": {"name": "r²SCAN, with Löwdin's projections of the states", "program": "our DFT code", "known_error": "In our tests on 61 crystals, our DFT code and VASP agreed within 0.05 eV on a centre and 1 point on a share nine times in ten, but another choice of orbitals often changes a share by 10 to 60% of itself, and typically moves a centre by 0.1 eV, or by 0.3 for an early metal's d and 0.7 for a metal's p."}, "notes": ["Our DFT code projects the states on free atoms' orbitals, made orthogonal by Löwdin's method, and our own script averages over energy, so counts and shares are approximate.", "A shell's centre is the mean energy of the middle 80% of its filled states, over all its element's atoms, and its marks are the means around their 10% and 90% points. Its count includes its share of the bonds, so a formally empty shell has one too.", "In our tests against measurement (in arXiv:1505.05245 and arXiv:2007.11150), r²SCAN put the d states of Zn and Cd 1.6 to 3.2 eV too high.", "Energies are from the Fermi level, and states are counted down to −12 eV, or −17 for Y 4d, Zn 3d and Al 3p. A shell may have gaps between its marks, so its centre is a mean and needn't be a level. Weight in a distant band can pull a mark far out, and the centre too.", "Densities of states are of both spins, and are converged to about 5%, except beside narrow peaks and in dips. Those at the Fermi level are averaged over about 0.1 eV, so beside a steep edge they take in its tail.", "The d shell of Y is wide enough to take in part of the neighbours' states, so its weight in the filled states and at the Fermi level can be too high.", "These states are calculated without spin–orbit coupling, which would split Au 5d."], "caution": "Some of these results are doubtful; see the notes after them.", "structure": {"cell": {"a": 4.013, "c": 11.712}, "sites": [["Y", "2g", 0, 0.5, 0.2439], ["Au", "1a", 0, 0, 0], ["Au", "2g", 0, 0.5, 0.6459], ["Zn", "1c", 0.5, 0.5, 0.5], ["Zn", "1d", 0, 0, 0.5], ["Zn", "2g", 0, 0.5, 0.8609], ["Al", "1b", 0.5, 0.5, 0]], "relaxed_in": "r²SCAN", "starting_structure": "a calculated one from the Alexandria database"}, "values": {"filled_shells": {"Y 4d": {"electrons_per_atom": 2.3, "centre_eV": -2.42, "lower_mark_eV": -6.5, "upper_mark_eV": -0.3}, "Au 5d": {"electrons_per_atom": 9.7, "centre_eV": -5.21, "lower_mark_eV": -6.8, "upper_mark_eV": -4.2}, "Zn 3d": {"electrons_per_atom": 10.0, "centre_eV": -7.59, "lower_mark_eV": -7.9, "upper_mark_eV": -6.6}, "Al 3p": {"electrons_per_atom": 2.9, "centre_eV": -3.24, "lower_mark_eV": -7.5, "upper_mark_eV": -0.5}}, "states_at_the_fermi_level_per_eV_per_atom": 0.45, "mean_states_per_eV_per_atom_in_ranges_from_the_fermi_level": {"−1.5 to 0 eV": 0.41, "−0.3 to 0 eV": 0.45, "0 to 0.3 eV": 0.45, "0 to 1.5 eV": 0.4}, "shares_at_the_fermi_level_percent": {"Y 4d": 40, "Al 3p": 12, "Au 5d": 5, "Zn 3d": 1, "the rest": 42}, "states_at_the_fermi_level_per_eV_per_atom_of_its_element": {"Y 4d": 0.9, "Au 5d": 0.083, "Zn 3d": 0.01, "Al 3p": 0.54}}, "ground_state": {"method": "r²SCAN", "program": "our DFT code", "energy_above_hull_meV_per_atom": 42, "magnetic_order": "none"}, "notes_on_the_results": {"notes": ["Within 1.5 eV of the Fermi level the density of states, per eV and atom and averaged over about 0.1 eV, is highest (0.51) at +0.85 eV. It stays above half of that from −2.12 to +1.18 eV, which reaches beyond those 1.5 eV. Within 1.5 eV of the Fermi level it is lowest (0.22) at +1.30 eV.", "The rest of the states lies in shells that aren't named, such as most elements' outer s, or in no orbital, as between the atoms. At the Fermi level it is so large that the named shells are a poor description. Most metals' empty p shells aren't projected on, so their neighbours' counts and shares take in part of that weight."]}, "run_times": {"this_property": ["Our DFT code, r²SCAN single point with density of states (10 atoms, 243 k-points, 1,536-point k-mesh for the density of states): 27 s on 16 vCPUs (AMD EPYC)."]}}